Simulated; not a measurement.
{"material": "amorphous SiO₂/largely crystalline HfO₂ with an oxide layer of 50% Nb and 50% Y", "family": "dipole layers between amorphous silica and largely crystalline hafnia", "design": {"dopant": "Nb", "codopant": "Y", "share": 50}, "added_cations_1e14_per_cm2": {"Nb": 3.63, "Y": 3.63}, "method": "Learned potentials made this structure. NEP89 quenched the two films, and PET-MAD relaxed them, and then, with every mass set to 25 u, melted the middle of the stack at 5000 K, held it at 3200 K for 4.5 ps, cooled it to 1400 K in 9 ps and then to 100 K, and relaxed it. r²SCAN at 500 eV (PAW, Γ point, dipole correction) then relaxed it for up to 12 steps, towards 0.12 eV/Å. Atoms tagged 0 stayed where the potentials put them, and those tagged 2 moved as one body. The undoped stacks' and crystalline oxides' values were calculated beforehand in the DFT code, with the same PAW files. A threshold shift is the vacuum step of a blank, which is the same stack with a layer of HfO₂, less this stack's.", "check_against_measurements": "This method missed its check: for six elements, differences between mean shifts were 0.32 V off, where 0.25 was allowed and predicting no change gives 0.44. That supports a large change's direction, and not its size. The other quantities are unchecked. No measured shift was compared for Nb. Measured with Y alone, in other stacks: −0.14 V for 0.1 nm of its oxide, and −0.22 V for 0.7 nm (Zheng et al., IEEE Transactions on Electron Devices, 2022).", "limits": "There is no silicon channel, gate metal or fixed charge, and the layer was put at the interface by hand. The potentials have no explicit long-range electrostatics. PET-MAD's energies favour large dipoles more than r²SCAN's do, so it probably exaggerates differences between layers. The slab's free faces can set its gap. The melt's height is fixed by an assumed volume for each oxide, which the added thickness mostly repeats.", "note": "This is one small glass. Its step scatters from glass to glass by 0.6 to 1.2 V, depending on the layer, so only the mean of many is a prediction. A state's shares are as the DFT code divides it among the atoms, and another division would give other shares.", "zero_of_the_shifts": "The blank only adds HfO₂ to HfO₂, which should shift nothing, yet its vacuum step lies 0.26 ± 0.05 V from that of the stack with no layer, for an unknown cause. So the zero of these shifts is unsure by about that much, and those from the blank were mostly more negative than the measured ones. This layer's mean shift is negative from the blank and positive from the stack with no layer, so the calculation doesn't show which way it moves a threshold.", "threshold_shift_of_all_cells_V": {"mean": -0.158, "standard_error": 0.061, "cells": 126, "mean_from_the_stack_with_no_layer": 0.104}, "r2SCAN": {"vacuum_step_hafnia_less_silica_eV": -1.746, "slab_gap_eV": 2.875, "highest_filled_state_shares": {"O": 0.95, "Si": 0.03, "Hf": 0.01, "Y": 0.01, "Nb": 0.0}, "lowest_empty_state_shares": {"O": 0.3, "Si": 0.0, "Hf": 0.05, "Y": 0.0, "Nb": 0.65}, "threshold_shift_V": 0.323, "largest_force_left_eV_per_angstrom": 0.061, "dopants": {"Nb": {"effective_coordination_number": 5.82, "oxygen_bond_angstrom": 2.001, "share_of_its_oxygens_on_Si": 0.22, "share_of_its_oxygens_on_Hf": 0.65}, "Y": {"effective_coordination_number": 5.48, "oxygen_bond_angstrom": 2.247, "share_of_its_oxygens_on_Si": 0.29, "share_of_its_oxygens_on_Hf": 0.71}}, "Si_O_Si_bridges": 41, "oxygens_on_one_Si": 14, "O_O_bonds": 0}, "structure_from_the_learned_potentials": {"cell_angstrom": [10.5, 10.5, 30.0], "elements": "O O Si O O O O O O Si Si O Si Si Si O O O Si O O O Si O O O Si Si O O Si O O O Si O Si O O Si O O O O O Si O Si O Si Si O O Si Si Si O O O O O Si O O O O Si Si O O O O Hf Hf O Hf O O Hf O Hf O O Hf Hf O Hf O Hf O O O O O O Hf O O O O O Hf O Hf O O Hf Hf O O Hf O O O O O O O O O Hf O O O O Hf O O Hf Hf Hf O O Hf O Hf Hf O O O O O Hf O O O O Y O O O O O O Y Y O Nb O O Y O Nb O O Nb Nb O", "tags": "100001000111110101000100000111101001000111011101100111001001000100101010111212121111222121222211111122111121212122212122121122121111222222221122111111111111111111111111", "positions_angstrom": [[5.331, 4.392, 10.402], [2.27, 1.735, 8.653], [4.449, 5.534, 6.456], [8.019, 7.15, 5.463], [8.524, 3.012, 6.688], [1.304, 4.399, 10.599], [5.318, 6.712, 5.715], [0.569, 9.319, 8.903], [6.514, 10.289, 7.953], [2.675, 0.744, 9.889], [2.323, 7.896, 12.228], [5.889, 8.555, 10.061], [0.587, 1.629, 11.96], [8.844, 3.418, 17.344], [6.81, 8.898, 8.771], [1.582, 2.521, 12.79], [5.598, 1.404, 6.09], [8.333, 9.049, 9.388], [6.651, 0.181, 6.355], [6.735, 7.722, 7.661], [9.37, 0.597, 8.107], [10.388, 0.613, 13.063], [8.494, 4.187, 7.8], [1.124, 5.967, 8.579], [9.398, 8.479, 7.154], [2.342, 7.92, 7.432], [1.857, 1.486, 7.065], [10.178, 3.908, 10.313], [3.887, 1.198, 10.849], [4.212, 4.368, 12.662], [8.094, 7.268, 15.84], [7.057, 4.287, 8.501], [5.896, 2.373, 12.045], [2.818, 5.676, 6.362], [5.484, 4.293, 8.845], [1.334, 0.725, 10.818], [4.62, 2.615, 6.588], [8.17, 0.663, 5.918], [8.886, 5.684, 7.384], [5.34, 8.571, 11.599], [10.399, 2.943, 17.021], [6.064, 7.512, 12.598], [1.88, 10.378, 6.834], [1.934, 9.338, 12.857], [9.953, 2.607, 11.234], [0.852, 5.954, 10.173], [4.791, 5.529, 8.051], [5.567, 3.992, 11.952], [5.511, 10.107, 12.14], [1.972, 9.331, 8.067], [1.638, 6.504, 7.112], [9.769, 5.532, 10.497], [10.435, 10.449, 18.637], [6.54, 6.242, 13.51], [9.27, 1.555, 6.784], [6.573, 7.714, 6.041], [1.442, 7.195, 11.006], [0.367, 1.914, 6.506], [4.869, 4.063, 5.856], [10.393, 8.618, 20.573], [4.868, 2.918, 8.19], [9.285, 6.987, 6.502], [3.149, 9.836, 9.059], [6.786, 4.941, 12.541], [9.59, 3.572, 8.828], [6.321, 9.27, 5.569], [4.865, 1.108, 12.152], [9.541, 9.507, 8.41], [7.128, 6.34, 16.766], [3.066, 2.214, 6.268], [2.112, 6.797, 13.447], [0.346, 6.641, 6.11], [5.3, 3.994, 20.052], [8.408, 1.644, 20.062], [6.603, 5.658, 20.636], [3.073, 0.695, 23.0], [4.916, 10.494, 19.115], [8.323, 9.787, 22.521], [4.424, 9.175, 20.416], [6.572, 7.382, 24.534], [9.442, 8.887, 17.691], [6.996, 0.507, 20.931], [1.365, 1.836, 19.534], [8.123, 9.125, 20.531], [10.072, 5.943, 23.011], [3.069, 4.569, 24.485], [8.326, 3.278, 24.107], [5.375, 4.968, 18.23], [4.824, 8.53, 24.105], [4.414, 0.294, 16.431], [1.324, 7.059, 22.719], [4.821, 1.814, 22.714], [4.823, 7.061, 22.716], [3.071, 9.819, 24.468], [10.15, 5.869, 20.93], [6.085, 4.559, 16.28], [2.437, 8.553, 20.366], [2.282, 6.52, 16.561], [8.76, 4.644, 18.404], [5.28, 2.413, 18.798], [10.071, 7.381, 24.534], [3.073, 5.942, 23.011], [1.285, 4.979, 18.98], [1.373, 3.722, 20.488], [7.916, 3.8, 16.088], [2.684, 2.311, 17.369], [6.572, 5.945, 23.008], [2.697, 8.418, 17.448], [10.077, 2.128, 24.527], [2.752, 5.873, 20.914], [8.323, 8.533, 24.106], [3.017, 0.38, 20.872], [8.328, 4.537, 22.528], [1.327, 1.813, 22.709], [1.318, 9.785, 22.521], [7.142, 3.201, 20.446], [6.575, 9.825, 24.477], [9.926, 0.531, 20.959], [4.828, 9.786, 22.522], [10.078, 4.571, 24.485], [1.22, 6.893, 20.099], [3.073, 2.125, 24.534], [6.279, 8.36, 20.543], [10.431, 8.353, 14.179], [4.818, 4.535, 22.528], [4.822, 3.278, 24.109], [3.398, 3.221, 20.348], [6.573, 4.572, 24.479], [0.917, 1.11, 17.262], [8.514, 4.792, 20.357], [3.475, 1.52, 19.118], [8.17, 2.096, 18.057], [8.321, 7.062, 22.717], [10.075, 0.694, 23.001], [6.573, 2.131, 24.53], [1.323, 8.529, 24.105], [6.573, 0.696, 23.002], [3.075, 7.379, 24.537], [10.072, 9.823, 24.476], [8.324, 1.813, 22.714], [8.008, 10.188, 18.816], [4.323, 7.942, 18.56], [1.326, 3.278, 24.107], [1.323, 4.534, 22.526], [2.327, 10.293, 18.295], [5.593, 5.663, 14.717], [2.05, 8.747, 15.557], [2.271, 4.403, 13.3], [8.452, 7.658, 19.073], [7.805, 8.78, 16.419], [10.293, 10.222, 16.155], [4.156, 1.279, 13.626], [3.795, 8.07, 11.601], [5.454, 2.606, 16.042], [1.742, 4.365, 16.837], [6.26, 0.826, 17.531], [0.93, 7.92, 18.263], [1.096, 10.12, 20.223], [9.805, 3.192, 20.522], [9.701, 7.151, 16.3], [6.323, 6.964, 18.727], [7.864, 6.838, 14.294], [0.804, 10.02, 14.32], [3.061, 3.599, 15.226], [1.858, 0.917, 15.37], [3.781, 1.768, 15.415], [0.979, 7.009, 15.137], [0.734, 5.165, 14.972]]}, "structure_after_r2SCAN": {"cell_angstrom": [10.5, 10.5, 30.0], "elements": "O O Si O O O O O O Si Si O Si Si Si O O O Si O O O Si O O O Si Si O O Si O O O Si O Si O O Si O O O O O Si O Si O Si Si O O Si Si Si O O O O O Si O O O O Si Si O O O O Hf Hf O Hf O O Hf O Hf O O Hf Hf O Hf O Hf O O O O O O Hf O O O O O Hf O Hf O O Hf Hf O O Hf O O O O O O O O O Hf O O O O Hf O O Hf Hf Hf O O Hf O Hf Hf O O O O O Hf O O O O Y O O O O O O Y Y O Nb O O Y O Nb O O Nb Nb O", "tags": "100001000111110101000100000111101001000111011101100111001001000100101010111212121111222121222211111122111121212122212122121122121111222222221122111111111111111111111111", "positions_angstrom": [[5.297, 4.335, 10.398], [2.27, 1.735, 8.653], [4.449, 5.534, 6.456], [8.019, 7.15, 5.463], [8.524, 3.012, 6.688], [1.29, 4.399, 10.613], [5.318, 6.712, 5.715], [0.569, 9.319, 8.903], [6.514, 10.289, 7.953], [2.672, 0.731, 9.871], [2.305, 7.842, 12.135], [5.853, 8.495, 9.994], [0.538, 1.575, 11.922], [8.713, 3.2, 17.07], [6.81, 8.898, 8.771], [1.521, 2.432, 12.802], [5.598, 1.404, 6.09], [8.329, 9.055, 9.391], [6.651, 0.181, 6.355], [6.735, 7.722, 7.661], [9.37, 0.597, 8.107], [10.293, 0.503, 12.93], [8.494, 4.187, 7.8], [1.124, 5.967, 8.579], [9.398, 8.479, 7.154], [2.342, 7.92, 7.432], [1.857, 1.486, 7.065], [10.165, 3.893, 10.314], [3.906, 1.146, 10.806], [4.279, 4.004, 12.652], [8.031, 7.024, 15.649], [7.057, 4.287, 8.501], [6.009, 2.172, 11.912], [2.818, 5.676, 6.362], [5.484, 4.293, 8.845], [1.323, 0.716, 10.78], [4.62, 2.615, 6.588], [8.17, 0.663, 5.918], [8.886, 5.684, 7.384], [5.326, 8.45, 11.52], [10.28, 2.761, 16.745], [6.058, 7.33, 12.43], [1.88, 10.378, 6.834], [1.902, 9.274, 12.753], [9.927, 2.591, 11.222], [0.811, 5.947, 10.154], [4.791, 5.529, 8.051], [5.624, 3.775, 11.878], [5.518, 9.965, 12.092], [1.972, 9.331, 8.067], [1.638, 6.504, 7.112], [9.745, 5.508, 10.498], [10.293, 10.272, 18.402], [6.521, 6.066, 13.34], [9.27, 1.555, 6.784], [6.573, 7.714, 6.041], [1.379, 7.224, 10.925], [0.367, 1.914, 6.506], [4.869, 4.063, 5.856], [10.272, 8.38, 20.33], [4.868, 2.918, 8.19], [9.285, 6.987, 6.502], [3.149, 9.836, 9.059], [6.831, 4.736, 12.443], [9.59, 3.572, 8.828], [6.321, 9.27, 5.569], [4.907, 0.974, 12.069], [9.541, 9.507, 8.41], [7.054, 6.087, 16.547], [3.066, 2.214, 6.268], [2.128, 6.691, 13.304], [0.346, 6.641, 6.11], [5.191, 3.742, 19.795], [8.321, 1.396, 19.798], [6.481, 5.402, 20.389], [2.953, 0.43, 22.747], [4.807, 10.263, 18.897], [8.202, 9.522, 22.268], [4.318, 8.931, 20.167], [6.451, 7.117, 24.281], [9.342, 8.677, 17.479], [6.902, 0.259, 20.677], [1.247, 1.625, 19.27], [7.991, 8.876, 20.292], [9.952, 5.678, 22.758], [2.948, 4.304, 24.232], [8.206, 3.013, 23.854], [5.258, 4.729, 17.976], [4.704, 8.265, 23.852], [4.258, 0.114, 16.272], [1.204, 6.794, 22.466], [4.701, 1.548, 22.461], [4.703, 6.796, 22.463], [2.95, 9.554, 24.215], [10.034, 5.619, 20.683], [5.944, 4.346, 16.031], [2.338, 8.29, 20.114], [2.19, 6.343, 16.383], [8.631, 4.41, 18.15], [5.174, 2.166, 18.57], [9.951, 7.116, 24.281], [2.952, 5.677, 22.758], [1.146, 4.761, 18.73], [1.262, 3.494, 20.239], [7.783, 3.594, 15.822], [2.571, 2.12, 17.155], [6.452, 5.68, 22.755], [2.615, 8.225, 17.232], [9.956, 1.863, 24.274], [2.613, 5.596, 20.659], [8.202, 8.268, 23.853], [2.88, 0.133, 20.623], [8.207, 4.272, 22.275], [1.206, 1.548, 22.456], [1.198, 9.519, 22.268], [7.048, 2.95, 20.17], [6.455, 9.56, 24.224], [9.832, 0.29, 20.715], [4.708, 9.52, 22.269], [9.957, 4.306, 24.232], [1.096, 6.643, 19.853], [2.952, 1.86, 24.281], [6.162, 8.1, 20.312], [10.365, 8.163, 13.953], [4.698, 4.27, 22.275], [4.702, 3.013, 23.856], [3.286, 2.981, 20.109], [6.453, 4.306, 24.226], [0.791, 0.946, 17.055], [8.397, 4.544, 20.101], [3.365, 1.285, 18.884], [8.08, 1.859, 17.784], [8.201, 6.796, 22.464], [9.954, 0.428, 22.748], [6.452, 1.866, 24.277], [1.203, 8.263, 23.852], [6.452, 0.431, 22.749], [2.955, 7.114, 24.284], [9.952, 9.558, 24.223], [8.204, 1.547, 22.461], [7.893, 9.939, 18.574], [4.247, 7.728, 18.317], [1.205, 3.012, 23.854], [1.203, 4.268, 22.273], [2.189, 10.081, 18.091], [5.509, 5.554, 14.515], [1.93, 8.59, 15.378], [2.318, 4.309, 13.131], [8.351, 7.419, 18.841], [7.72, 8.536, 16.196], [10.173, 10.037, 15.94], [4.151, 1.141, 13.506], [3.778, 7.975, 11.52], [5.395, 2.364, 15.864], [1.636, 4.191, 16.619], [6.151, 0.593, 17.295], [0.826, 7.768, 18.057], [0.984, 9.852, 19.949], [9.692, 2.955, 20.262], [9.638, 6.93, 16.106], [6.224, 6.717, 18.494], [7.864, 6.618, 14.1], [0.681, 9.875, 14.17], [3.097, 3.51, 15.114], [1.75, 0.766, 15.17], [3.675, 1.618, 15.265], [0.9, 6.847, 14.935], [0.704, 5.007, 14.724]]}, "run_times": ["melt and quench of 2 cells with the learned potential PET-MAD, 64 runs (168 atoms): 2,430 to 6,181 s each on 4 vCPUs (AMD EPYC, Intel Xeon).", "r²SCAN relaxation, 128 runs (168 atoms): 105 to 1,023 s each on 16 vCPUs (AMD EPYC, Intel Xeon).", "HSE06 single point, 4 runs (168 atoms): 433 to 1,474 s each on 16 vCPUs (AMD EPYC, Intel Xeon)."]}